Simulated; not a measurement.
{"formula": "ZrTeS", "space_group": "P3m1", "property": "optical response and colour of a metal", "method": {"name": "r²SCAN+rVV10", "program": "dft", "known_error": "In our tests on 21 metals, its reflectance near 633 nm missed the measured one by 4 percentage points in the median, but by 19 to 28 in copper, TiN and AuAl₂, and in an earlier test by 38 in VN."}, "notes": ["The spectrum is that of independent particles, without local fields or spin–orbit coupling. The free electrons' damping isn't calculated, but taken as 0.1 eV. The transitions between bands are smeared by 0.1 eV, and their lifetimes, which would smooth peaks and dips, are left out.", "A reflectance is a flat surface's at normal incidence, and the colour is that of its mirror reflection in daylight. They and ε are means over polarisations. The film is free-standing and has that mean ε, and the sunlight is AM1.5G. The sphere is far smaller than the wavelength, and a value for a range is a mean over photon energy. The dip is the lowest clear local minimum from 390 to 750 nm, and its place is only rough.", "Local fields would change ε most for light polarised perpendicular to its layers."], "caution": "Some of these results are doubtful; see the notes after them.", "structure": {"cell": {"a": 3.832, "c": 6.36}, "sites": [["Zr", "1a", 0, 0, 0], ["Te", "1b", "1/3", "2/3", 0.2981], ["S", "1c", "2/3", "1/3", 0.7974]], "relaxed_in": "r²SCAN+rVV10", "starting_structure": "a calculated one, made by putting other elements into a structure from the Materials Project or the Crystallography Open Database and relaxing it with the learned potential PET-OMat"}, "values": {"unscreened_plasma_energy_of_free_electrons_eV": null, "polarisation_of_plasmon_and_onset": "none, as they are those of the mean ε", "lowest_plasmon_eV": null, "interband_onset_eV": 0.47, "reflectance_percent": {"450 nm": 26, "550 nm": 39, "633 nm": 51, "650 nm": 53}, "permittivity_at_633_nm": {"ε1": -0.7, "ε2": 12}, "dip_in_reflectance": {"wavelength_nm": 430, "reflectance_percent": 25}, "interband_ε2": {"0.5 eV": 1.7, "0.75 eV": 9.3, "1 eV": 8.3, "1.25 eV": 9.3, "1.5 eV": 22, "2 eV": 11, "3 eV": 5.1, "5 eV": 8.9}, "plasmonic_quality_−ε1/ε2_at_633_nm": 0.06, "colour_CIELAB": {"L*": 69, "a*": 7, "b*": 19, "C*": 20}, "sunlight_absorbed_by_an_opaque_piece_percent": 59, "daylight_through_a_10_nm_film_percent": 50, "width_of_hyperbolic_range_eV": 0.0, "absorption_of_a_small_sphere_in_water_um2_per_um3": {"400 to 700 nm": 18, "700 to 1350 nm": 2.1}, "mean_interband_ε2_from_800_to_2500_nm": 10}, "ground_state": {"method": "r²SCAN+rVV10", "program": "dft", "energy_above_hull_meV_per_atom": 7, "magnetic_order": "none"}, "notes_on_the_results": {"notes": ["In this method it is a semimetal, whose few free carriers depend on how the Fermi level is smeared. Their plasma energy comes out under 0.1 eV, which is too rough to count as a value, and the plasmon gets none either.", "Up to 8 eV, the mean ε₂ of the transitions between bands has local peaks of 24 at 1.6 eV, 11 at 5.5 eV and 7.4 at 7.5 eV. It first reaches 1 at 0.47 eV.", "At 633 nm, by axis, ε is −6.8 + 14i across c and 12 + 7.4i along c. Depending on the polarisation, it reflects 60% across c and 35% along c, a contrast of 25 points.", "Between 0.5 and 5 eV, a small sphere of it in water absorbs with its most prominent peak at 2.33 eV, where its cross-section for each volume is 24 μm² per μm³ and ε is −0.72 + 6.5i for the polarisation that absorbs most. By 5 eV that cross-section has risen further, to 33. The sphere's plasmon needs ε₁ near −3.5 and a small ε₂.", "From 5.99 eV to 6.88 eV, ε₁ is negative for one polarisation and positive for another, and that is the widest of several such stretches. But to count as hyperbolic it has to be larger in size than ε₂ in both, and no such range is 0.05 eV wide. Within that stretch it comes nearest at 6.34 eV, where ε is −1.8 + 4.1i across c and 2.0 + 4.3i along c.", "The remaining notes are on the crystal's structure and ground state.", "The ground state's bands, in r²SCAN+rVV10, touch or overlap only slightly, and that functional can close a real gap.", "Spin–orbit coupling takes the ground state's density of states at the Fermi level from 0.04 to 0.12 per eV per atom."]}, "run_times": {"this_property": ["r²SCAN+rVV10 single point with independent-particle optics (3 atoms, 847 k-points, 28 empty bands): 4.2 min on 4 vCPUs (AMD EPYC)."]}}